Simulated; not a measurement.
{"title": "A matched pair for the selective deposition of TiN: TiBr₄, with SiMe₃(NMe₂) as the inhibitor, on H-terminated Si and on SiO₂", "precursor": "TiBr₄ [titanium tetrabromide]", "inhibitor": "SiMe₃(NMe₂) [(dimethylamino)trimethylsilane]", "co-reactant": "NH₃ [ammonia]", "series": ["Selective deposition: TiBr₄ [titanium tetrabromide], after SiMe₃(NMe₂) [(dimethylamino)trimethylsilane], on two surfaces. The first is each member in turn, and the second is amorphous SiO₂ with 4.1 OH per nm²", "Selective deposition: each precursor, after SiMe₃(NMe₂) [(dimethylamino)trimethylsilane], on two surfaces. The first is Si(100)-(2×1), with one H on each dimer atom, and the second is amorphous SiO₂ with 4.1 OH per nm²"], "method": "Plane-wave PAW DFT, on periodic slabs. Learned potentials quenched any glass and proposed the poses and paths, and r²SCAN+rVV10 refined the lowest, so it gives the structures, bond lengths and charges. The other functionals' energies are single points on those structures, with hybrids only where the slab has a gap. A lower pose or path may exist, and only a few sorts of first reaction were searched. On a layer those were up to three sorts at what is left of the surface, and one attack on the inhibitor.", "known_errors": "Such calculations failed our test of whether they predict a measured selectivity. A kinetic rule, which we fixed beforehand, turned their energies into a call of growth on one surface, on the other, or with no selectivity. It was right for 22 of 50 published cases (44%), where always saying “no selectivity” is right for 25. Of the 25 selective cases it got 6 and had 3 backwards, and it called 9 of the other 25 selective. Where all the functionals agreed it was right for 19 of 38. On 24 further cases it got 11, as does that same guess. This tests the slabs, the energies and that rule together, and says nothing of any one energy's accuracy. The simpler comparisons of rates that are given here weren't tested themselves, and neither they nor the methods' agreement should be read as a forecast of whether or where a film grows. Each surface is one small, ideal patch, which is taken to stay as it is. A rate is that of the most reactive site that was found, however scarce, so a face with few such sites can seem as reactive as one with many. Steps, grain boundaries, dirt, later reactions, the precursor's decomposition in the gas and the growth of nuclei are left out, so a ratio of first steps' rates isn't a film's selectivity. This method's transition states missed our check against measurements: r²SCAN+rVV10 put 18 of 19, mostly of small molecules on silicon and metals, lower against the gas than experiments do, and was off by 0.38 eV on average (76% of their mean size, or 3.7 decades in a rate at 250 °C), and rev-vdW-DF2 by 0.30 eV (59%). A second check judged r²SCAN+rVV10's mean errors by pass marks that we fixed beforehand. Its measurements are mostly of small molecules, and its desorptions mostly of weakly bound ones, near 200 K. The 55 free-energy barriers to desorption from metals were 22% off, mostly too high, which passes, but is no better than guessing one value for all (rev-vdW-DF2 was 30% off, mostly too low, and misses). Without Au and Ag r²SCAN+rVV10's error is 32%, which would miss. The 31 on bare oxides and graphite were 18% off, which passes (rev-vdW-DF2 was 29% off, and misses). The 20 prefactors of desorption were 1.5 decades off, mostly too high, which only just passes, but is no better than guessing one value for all. The 16 free-energy barriers to a first reaction on metals were 26% off, mostly too low, which misses (rev-vdW-DF2 was 26% off, mostly too low, and misses). The 14 free-energy barriers to a layer's decomposition on metals were 51% off, mostly too high, which misses, and is no better than guessing one value for all (rev-vdW-DF2 was 50% off, and misses). The worst was four times too high, in a perfect layer that left its fragments no free site, and 3 more layers gave no value. The 10 chances that a precursor reacts at a collision were 4.2 decades off, too high in 8, which misses, and is no better than guessing one value for all (rev-vdW-DF2 was 4.0 decades off, too high in 8, and misses). About half of those references are our estimates from the dose that saturates a face, whereas the calculation is for its best site. The 12 chances that H₂ or CH₄ reacts at a collision with a metal were 1.6 decades off, too high in 12, which passes (rev-vdW-DF2 was 1.0 decades off, too high in 10, and passes). The 43 full layers' densities were 27% off, which misses. On metals the outcome was right for 42 of 43 molecules that react on heating, and 18 of 27 that leave whole, which misses. Another 5 of its slowest cases hadn't ended. No rate was checked for a precursor of Mo, Ru or Hf, on a native oxide, or for any precursor on a layer. Our H-terminated Si(100) is taken to keep all its H, but a dimer's loss of H₂ costs only 2.2 eV on average in r²SCAN+rVV10. So a hot face has some bare dimers, whose reactions are left out, and can outweigh those that are given. The SiO₂ slab isn't in its lowest form. The values here count from the slab as it was prepared, unless they say otherwise.", "definitions": "Energies are electronic ones, in eV, with no zero-point term. A binding energy, a top and a reaction energy count from the surface and the molecule apart, and are negative where they lie lower. A reaction's top is its highest saddle, or what stands in for one, and its products may lie higher still. Its barrier is that top above the whole molecule's bound state, as it's given. No barrier was searched between that state and the gas or a path's start, so the desorption barrier is taken as the binding's size. A reaction's values are those of the site where its path was followed, and its product may lie lower at another. A table of the fastest reaction's rates takes each method's own fastest at each temperature. But on a layer each reaction's way in from the gas was followed too, and gives the top where it's the harder step. A layer's loss counts from the intact layer, with any co-reactant apart. It's that of one of the better-held molecules, so a weaker one may go sooner, and the last ones later. A method that has no value for it is given r²SCAN+rVV10's in the fates. Those and the uptakes are a freshly dosed layer's, before any co-reactant. A star marks what is bound to the surface, and ·H a molecule or ligand that has taken up a hydrogen.", "rates": {"about": "Rates are by transition-state theory, from each named method's energies on r²SCAN+rVV10's structures, with a value for each temperature. The spread is the range of the methods' logarithms. rev-vdW-DF2 and optB88-vdW are close kin, so their agreement shows little. Gases are ideal, with their translation, rigid rotation, symmetry number and spin. Calculated vibrations are r²SCAN+rVV10's harmonic ones, of the whole molecule and of the surface's light atoms that it engages. A small imaginary one counts as real, and any under 50 cm⁻¹ is raised to that. Vibrations from the clean face are r²SCAN+rVV10's harmonic ones for the same sort of state without the inhibitor, so they leave out any entropy that crowding takes. Estimated vibrations come from a rule of ours, which turns a gas's rigid motions into soft vibrations and is fitted to calculated ones, so their prefactors are only typical ones. On 919 calculated states, most of them outside that fit, it misses the free energy's thermal part by 12% on average (about 13-fold in a rate at 280 °C), and by far more with bulky ligands, so it's shifted to match a like calculated state where there is one. Every site is taken to cover 0.2 nm², to match the calculated one, to ignore its neighbours and to trap each molecule that strikes it while it's empty. Desorption follows from that by detailed balance. “At once” marks a constant over kT/h, about 10¹³ s⁻¹, where this theory fails and no spread is given. A reaction's rate is how fast an unreacted site is converted for good, if that were its only reaction. A product can fall back until its by-product leaves, or until a further step uses it up, which is assumed to take a second. Only the time that a site spends unreacted is counted, so a rate can exceed that step's. A layer's group that leaves as a molecule counts as lost only once it's in the gas. The rate includes the wait for a molecule, so it can't exceed the collisions, and methods that all reach that limit may still differ on the barrier. Tunnelling, other conformers and a weakly bound molecule's free gliding are left out, so the spread isn't the whole error. These are single steps on an ideal face, and not rates of growth.", "celsius": [250, 400, 550], "pressures_Pa": {"precursor": 10, "inhibitor": 100, "co-reactant": 100}}, "surfaces": {"H-terminated Si": {"is": "Si(100)-(2×1), with one H on each dimer atom", "note": "This is the flat monohydride, whereas a wafer that was last cleaned in HF is rougher and richer in H.", "slab's_band_edges_from_the_vacuum_eV": {"r²SCAN+rVV10": {"highest_filled": -5.24, "lowest_empty": -3.56}, "HSE06-D3(BJ)": {"highest_filled": -5.49, "lowest_empty": -3.37}}}, "SiO₂": {"is": "amorphous SiO₂ with 4.1 OH per nm²", "note": "This is one patch of 1.5 nm² of one glass, whose sites differ from each other and from other patches'. It has strained small rings, and hollows about 5 Å deep.", "its_form_here": "These are the values of another form of the surface, 0.02 eV below the prepared one in r²SCAN+rVV10, to which it relaxed once a molecule was taken off.", "slab's_band_edges_from_the_vacuum_eV": {"r²SCAN+rVV10": {"highest_filled": -7.92, "lowest_empty": -1.74}, "HSE06-D3(BJ)": {"highest_filled": -8.86, "lowest_empty": -1.55}}}}, "precursor_on_the_clean_surfaces": {"H-terminated Si": {"cell": "1.18 nm², 80 atoms before the gas, 2×2 k-points and 510 eV", "whole_molecule": {"held_by": "no bond or hydrogen bond, going by distances", "shortest_distances_Å": {"its Ti to the face's H": 2.98}, "binding_energy_eV": {"r²SCAN+rVV10": -0.38, "rev-vdW-DF2": -0.38, "optB88-vdW": -0.52, "HSE06-D3(BJ)": -0.65, "spread": "0.27 eV (71%)"}, "vibrations": "calculated", "desorption": {"log10_rate_constant_per_second": {"r²SCAN+rVV10": ["at once", "at once", "at once"], "rev-vdW-DF2": ["at once", "at once", "at once"], "optB88-vdW": [12.7, "at once", "at once"], "HSE06-D3(BJ)": [11.4, 12.6, 13.2]}}}, "fastest_reaction_by_r²SCAN+rVV10_at_400_C": {"equation": "Si–H* + TiBr₄ → Si–Br* + TiHBr₃", "sort": "a swap of its Br for the hydrogen of the face's Si–H", "lengths_at_its_top_Å": {"Si–H, parting": 2.03, "Si–Br, forming": 2.39, "Ti–H, forming": 1.75}, "barrier_eV": {"r²SCAN+rVV10": 1.06, "rev-vdW-DF2": 1.03, "optB88-vdW": 1.07, "HSE06-D3(BJ)": 0.94, "spread": "0.13 eV (12%)"}, "top_eV": {"r²SCAN+rVV10": 0.67, "rev-vdW-DF2": 0.65, "optB88-vdW": 0.54, "HSE06-D3(BJ)": 0.29, "spread": "0.38 eV (57%)"}, "reaction_energy_with_the_by_product_in_the_gas_eV": {"r²SCAN+rVV10": 1.01, "rev-vdW-DF2": 0.96, "optB88-vdW": 0.95, "HSE06-D3(BJ)": 0.81, "spread": "0.20 eV (20%)"}, "desorption_barrier_of_the_by_product_eV": {"r²SCAN+rVV10": 0.45, "rev-vdW-DF2": 0.4, "optB88-vdW": 0.52, "HSE06-D3(BJ)": 0.65, "spread": "0.25 eV (56%)"}, "vibrations": "calculated", "log10_prefactor_per_second_at_400_C": 12.1}, "log10_rate_of_the_fastest_reaction_per_site_per_second": {"r²SCAN+rVV10": [-7.7, -6.1, -5.1], "rev-vdW-DF2": [-7.5, -6.0, -5.0], "optB88-vdW": [-6.5, -5.2, -4.3], "HSE06-D3(BJ)": [-4.0, -3.2, -2.7], "spread": [3.7, 2.9, 2.4]}, "other_reactions": [{"equation": "TiBr₄ → TiBr₃* + Br*, opening one of the face's Si–Si bonds", "r²SCAN+rVV10": {"top_eV": 0.98, "reaction_energy_eV": 0.47}, "notes_on_the_results": {"doubts": ["At 400 °C its product mostly falls back."]}}, {"equation": "Si–H* + TiBr₄ → Si–TiBr₃* + HBr", "r²SCAN+rVV10": {"top_eV": 1.23, "reaction_energy_with_the_by_product_in_the_gas_eV": 1.15}}]}}, "inhibitor_on_the_clean_surfaces": {"H-terminated Si": {"cell": "1.18 nm², 80 atoms before the gas, 2×2 k-points and 510 eV", "whole_molecule": {"held_by": "no bond or hydrogen bond, going by distances", "shortest_distances_Å": {"its N to the face's H": 2.29}, "binding_energy_eV": {"r²SCAN+rVV10": -0.45, "rev-vdW-DF2": -0.45, "optB88-vdW": -0.61, "HSE06-D3(BJ)": -0.55, "ωB97M-V": -0.53, "spread": "0.16 eV (36%)"}, "vibrations": "calculated", "desorption": {"log10_rate_constant_per_second": {"r²SCAN+rVV10": ["at once", "at once", "at once"], "rev-vdW-DF2": ["at once", "at once", "at once"], "optB88-vdW": [12.0, 13.1, "at once"], "HSE06-D3(BJ)": [12.6, "at once", "at once"], "ωB97M-V": [12.8, "at once", "at once"]}}}, "fastest_reaction_by_r²SCAN+rVV10_at_400_C": {"equation": "Si–H* + SiMe₃(NMe₂) → Si–SiMe₃* + HNMe₂", "sort": "exchange of its NMe₂ with the face's Si–H", "lengths_at_its_top_Å": {"Si–H, parting": 2.41, "H–N, forming": 1.02, "Si–Si, forming": 2.81}, "barrier_eV": {"r²SCAN+rVV10": 1.22, "rev-vdW-DF2": 1.15, "optB88-vdW": 1.23, "HSE06-D3(BJ)": 1.08, "ωB97M-V": 1.31, "spread": "0.23 eV (19%)"}, "top_eV": {"r²SCAN+rVV10": 0.77, "rev-vdW-DF2": 0.7, "optB88-vdW": 0.62, "HSE06-D3(BJ)": 0.53, "ωB97M-V": 0.78, "spread": "0.25 eV (32%)"}, "reaction_energy_with_the_by_product_in_the_gas_eV": {"r²SCAN+rVV10": 0.11, "rev-vdW-DF2": 0.04, "optB88-vdW": 0.01, "HSE06-D3(BJ)": -0.16, "ωB97M-V": 0.1, "spread": "0.27 eV (245%)"}, "desorption_barrier_of_the_by_product_eV": {"r²SCAN+rVV10": 0.29, "rev-vdW-DF2": 0.29, "optB88-vdW": 0.38, "HSE06-D3(BJ)": 0.33, "ωB97M-V": 0.33, "spread": "0.09 eV (31%)"}, "vibrations": "calculated", "log10_prefactor_per_second_at_400_C": 11.0}, "log10_rate_of_the_fastest_reaction_per_site_per_second": {"r²SCAN+rVV10": [-10.4, -8.2, -6.8], "rev-vdW-DF2": [-9.6, -7.6, -6.4], "optB88-vdW": [-8.9, -7.1, -5.9], "HSE06-D3(BJ)": [-8.0, -6.4, -5.3], "ωB97M-V": [-10.4, -8.3, -6.9], "spread": [2.4, 1.9, 1.6]}, "other_reactions": [{"equation": "Si–H* + SiMe₃(NMe₂) → Si–NMe₂* + SiHMe₃", "r²SCAN+rVV10": {"top_eV": 0.92, "reaction_energy_with_the_by_product_in_the_gas_eV": -0.03}}, {"equation": "SiMe₃(NMe₂) → SiMe₃* + NMe₂*, opening one of the face's Si–Si bonds", "r²SCAN+rVV10": {"top_eV": 1.59, "reaction_energy_eV": 0.04}, "notes_on_the_results": {"doubts": ["At 400 °C its product mostly falls back."]}}]}, "SiO₂": {"cell": "1.45 nm², 101 atoms before the gas, 1×1 k-points and 540 eV", "whole_molecule": {"shortest_distances_Å": {"its N to the face's H": 1.61}, "its_most_stretched_bond": "Si–N, by 3%", "bader_charge_of_the_bound_molecule_e": 0.12, "binding_energy_eV": {"r²SCAN+rVV10": -1.08, "rev-vdW-DF2": -1.06, "optB88-vdW": -1.3, "HSE06-D3(BJ)": -1.18, "ωB97M-V": -1.06, "spread": "0.24 eV (22%)"}, "vibrations": "calculated", "desorption": {"log10_prefactor_per_second_at_400_C": 18.2, "log10_rate_constant_per_second": {"r²SCAN+rVV10": [8.8, 10.9, 12.2], "rev-vdW-DF2": [9.0, 11.1, 12.4], "optB88-vdW": [6.7, 9.3, 10.9], "HSE06-D3(BJ)": [7.9, 10.2, 11.7], "ωB97M-V": [9.1, 11.1, 12.4], "spread": [2.4, 1.8, 1.5]}}}, "fastest_reaction_by_r²SCAN+rVV10_at_400_C": {"equation": "O–H* + SiMe₃(NMe₂) → O–SiMe₃* + HNMe₂", "doubts": ["Some of these results are doubtful; see the notes after them."], "sort": "exchange of its NMe₂ with the face's O–H", "lengths_at_its_top_Å": {"O–H, parting": 2.16, "H–N, forming": 1.02, "Si–O, forming": 1.93}, "barrier_eV": {"r²SCAN+rVV10": 0.45, "rev-vdW-DF2": 0.48, "optB88-vdW": 0.43, "HSE06-D3(BJ)": 0.54, "ωB97M-V": 0.38, "spread": "0.16 eV (36%)"}, "top_eV": {"r²SCAN+rVV10": -0.64, "rev-vdW-DF2": -0.59, "optB88-vdW": -0.87, "HSE06-D3(BJ)": -0.64, "ωB97M-V": -0.68, "spread": "0.28 eV (44%)"}, "reaction_energy_with_the_by_product_in_the_gas_eV": {"r²SCAN+rVV10": -0.99, "rev-vdW-DF2": -0.92, "optB88-vdW": -1.02, "HSE06-D3(BJ)": -1.01, "ωB97M-V": -1.0, "spread": "0.10 eV (10%)"}, "desorption_barrier_of_the_by_product_eV": {"r²SCAN+rVV10": 0.51, "rev-vdW-DF2": 0.47, "optB88-vdW": 0.66, "HSE06-D3(BJ)": 0.54, "ωB97M-V": 0.54, "spread": "0.19 eV (37%)"}, "vibrations": "calculated", "log10_prefactor_per_second_at_400_C": 12.1, "notes_on_the_results": {"doubts": ["An approximate top stands in for its transition state, so its rate is rough.", "Its top is a saddle that a separate search of ours found, and wasn't converged again here."]}}, "log10_rate_of_the_fastest_reaction_per_site_per_second": {"r²SCAN+rVV10": [3.3, 2.4, 1.7], "rev-vdW-DF2": [2.8, 2.0, 1.4], "optB88-vdW": [5.1, 4.1, 3.2], "HSE06-D3(BJ)": [3.3, 2.3, 1.7], "ωB97M-V": [3.7, 2.6, 2.0], "spread": [2.3, 2.1, 1.8]}}}, "inhibitor_layers": {"H-terminated Si": {"no_layer": "No layer was built, since by r²SCAN+rVV10 the whole molecule leaves within a second even at 100 °C, and no reaction that was found would leave a lasting product within an hour at 1 kPa and up to 400 °C."}, "SiO₂": {"form": "a layer of SiC₃H₉ from SiMe₃(NMe₂), held by Si–O bonds, in place of some of the face's H (SiMe₃(NMe₂) + H* → SiC₃H₉* + C₂H₇N)", "molecules_in_the_cell": 4, "molecules_per_nm2": 2.8, "height_Å": 3.1, "bonds_to_the_face": {"Si–O": {"for_each_molecule": 1.0, "mean_Å": 1.67}}, "share_of_the_face_hidden_from_above": 0.79, "widest_opening_from_above_Å": 3.2, "widest_opening_with_one_missing_Å": 5.1, "face's_protons_left_in_the_cell": {"O–H": 2}, "energy_of_adding_the_first_eV": {"r²SCAN+rVV10": -1.06, "rev-vdW-DF2": -0.97, "optB88-vdW": -1.11, "HSE06-D3(BJ)": -1.12, "ωB97M-V": -1.06, "spread": "0.15 eV (14%)"}, "loss_by_heat": {"equation": "C₃H₉OSi* + H* → C₃H₁₀OSi", "doubts": ["Some of these results are doubtful; see the notes after them."], "top_eV": {"r²SCAN+rVV10": 1.49, "rev-vdW-DF2": 1.39, "optB88-vdW": 1.46, "HSE06-D3(BJ)": 1.59, "ωB97M-V": 1.52, "spread": "0.20 eV (13%)"}, "reaction_energy_with_the_by_product_in_the_gas_eV": {"r²SCAN+rVV10": 2.16, "rev-vdW-DF2": 1.95, "optB88-vdW": 2.21, "HSE06-D3(BJ)": 2.31, "ωB97M-V": 2.17, "spread": "0.36 eV (17%)"}, "vibrations": "calculated and estimated", "log10_rate_per_molecule_per_second": {"r²SCAN+rVV10": [-1.4, 2.0, 4.1], "rev-vdW-DF2": [-0.4, 2.7, 4.7], "optB88-vdW": [-1.5, 2.2, 4.3], "HSE06-D3(BJ)": [-2.5, 1.3, 3.5], "ωB97M-V": [-1.7, 1.8, 3.9], "spread": [2.1, 1.4, 1.2]}, "notes_on_the_results": {"doubts": ["Its top has no imaginary vibration among the atoms that were moved, so it's very flat, or needs more of the face to move.", "A path with a saddle 0.28 eV lower was passed over, for its poorer product or its other stages.", "The step C₃H₉OSi* + H* → C₃H₁₀OSi uses up a cell's 2 remaining acidic H, so by itself it can take at most 2 of its 4 molecules, and only thins the layer.", "The layer is crowded, in that its weakest molecule gains 0.4 eV less than a lone one in r²SCAN+rVV10. Any one molecule's loss can relieve that, so a fast loss may only thin the layer."]}}, "loss_by_NH₃": {"equation": "C₃H₉Si* + NH₃ → C₃H₁₁NSi + H*", "doubts": ["Some of these results are doubtful; see the notes after them."], "top_eV": {"rev-vdW-DF2": 0.88, "optB88-vdW": 0.89, "HSE06-D3(BJ)": 0.94, "ωB97M-V": 0.94}, "reaction_energy_with_the_by_product_in_the_gas_eV": {"rev-vdW-DF2": 1.04, "optB88-vdW": 1.29, "HSE06-D3(BJ)": 1.15, "ωB97M-V": 1.1}, "vibrations": "calculated", "log10_rate_per_molecule_per_second": {"optB88-vdW": [-8.4, -6.3, -4.9], "HSE06-D3(BJ)": [-8.9, -6.7, -5.2], "ωB97M-V": [-8.9, -6.6, -5.2]}, "notes_on_the_results": {"doubts": ["The layer is crowded, in that its weakest molecule gains 0.4 eV less than a lone one in r²SCAN+rVV10. Any one molecule's loss can relieve that, so a fast loss may only thin the layer."]}}}}, "precursor_on_a_full_layer": {"SiO₂": {"note": "These take the layer as given, though r²SCAN+rVV10 doesn't show it to stay at 400 or 550 °C.", "cell": "1.45 nm², with 149 atoms in the slab and its layer, 1×1 k-points and a cutoff of 540 eV", "whole_molecule": {"shortest_distances_Å": {"its Br to an inhibitor's H": 2.79}, "height_of_its_Ti_above_the_undisturbed_layer's_highest_heavy_atom_Å": 1.3, "bader_charge_of_the_bound_molecule_e": 0.02, "binding_energy_eV": {"r²SCAN+rVV10": -0.47, "rev-vdW-DF2": -0.41, "optB88-vdW": -0.66, "HSE06-D3(BJ)": -0.68, "ωB97M-V": -0.56, "spread": "0.27 eV (57%)"}, "vibrations": "estimated", "desorption": {"log10_rate_constant_per_second": {"r²SCAN+rVV10": ["at once", "at once", "at once"], "rev-vdW-DF2": ["at once", "at once", "at once"], "optB88-vdW": [11.8, 13.0, "at once"], "HSE06-D3(BJ)": [11.6, 12.8, "at once"], "ωB97M-V": [12.7, "at once", "at once"]}}}, "fastest_reaction_by_r²SCAN+rVV10_at_400_C": {"equation": "O–[C₃H₉Si]* + TiBr₄ → O–TiBr₃* + [C₃H₉Si]Br, where the inhibitor's group is in square brackets", "sort": "an attack across the Si–O bond that anchors the inhibitor", "lengths_at_its_top_Å": {"Si–O, parting": 2.43, "Si–Br, forming": 2.85, "Ti–O, forming": 1.99}, "barrier_eV": {"r²SCAN+rVV10": 1.99, "rev-vdW-DF2": 2.05, "optB88-vdW": 1.98, "HSE06-D3(BJ)": 2.03, "ωB97M-V": 1.85, "spread": "0.20 eV (10%)"}, "top_eV": {"r²SCAN+rVV10": 1.52, "rev-vdW-DF2": 1.64, "optB88-vdW": 1.32, "HSE06-D3(BJ)": 1.35, "ωB97M-V": 1.29, "spread": "0.35 eV (23%)"}, "reaction_energy_with_the_by_product_in_the_gas_eV": {"r²SCAN+rVV10": -0.16, "rev-vdW-DF2": 0.0, "optB88-vdW": -0.02, "HSE06-D3(BJ)": -0.34, "ωB97M-V": -0.29, "spread": "0.34 eV (212%)"}, "desorption_barrier_of_the_by_product_eV": "The products lie under 0.1 eV higher apart than where the path ended, which may be a strained state.", "vibrations": "estimated", "log10_prefactor_per_second_at_400_C": 12.1}, "log10_rate_of_the_fastest_reaction_per_site_per_second": {"r²SCAN+rVV10": [-16.1, -12.7, -10.5], "rev-vdW-DF2": [-17.2, -13.6, -11.2], "optB88-vdW": [-14.1, -11.2, -9.3], "HSE06-D3(BJ)": [-14.4, -11.4, -9.5], "ωB97M-V": [-13.8, -11.0, -9.1], "spread": [3.4, 2.6, 2.1]}, "other_reactions": [{"equation": "O–H* + TiBr₄ → O–TiBr₃* + HBr", "r²SCAN+rVV10": {"top_eV": 1.64, "reaction_energy_with_the_by_product_in_the_gas_eV": 0.93}}]}}, "precursor_on_a_layer_with_one_molecule_missing": {"SiO₂": {"note": "These take the layer as given, though r²SCAN+rVV10 doesn't show it to stay at 400 or 550 °C.", "cell": "1.45 nm², with 137 atoms in the slab and its layer, 1×1 k-points and a cutoff of 540 eV", "whole_molecule": {"shortest_distances_Å": {"its Br to the face's Si": 3.62}, "height_of_its_Ti_above_the_undisturbed_layer's_highest_heavy_atom_Å": 0.7, "bader_charge_of_the_bound_molecule_e": 0.03, "binding_energy_eV": {"r²SCAN+rVV10": -0.5, "rev-vdW-DF2": -0.44, "optB88-vdW": -0.7, "HSE06-D3(BJ)": -0.73, "ωB97M-V": -0.59, "spread": "0.29 eV (58%)"}, "vibrations": "estimated", "desorption": {"log10_rate_constant_per_second": {"r²SCAN+rVV10": ["at once", "at once", "at once"], "rev-vdW-DF2": ["at once", "at once", "at once"], "optB88-vdW": [11.4, 12.7, "at once"], "HSE06-D3(BJ)": [11.1, 12.4, 13.2], "ωB97M-V": [12.5, "at once", "at once"]}}}, "fastest_reaction_by_r²SCAN+rVV10_at_400_C": {"equation": "O–H* + TiBr₄ → O–TiBr₃* + HBr", "sort": "exchange of its Br with the face's O–H", "lengths_at_its_top_Å": {"O–H, parting": 1.35, "H–Br, forming": 1.59, "Ti–O, forming": 1.93}, "barrier_eV": {"r²SCAN+rVV10": 0.82, "rev-vdW-DF2": 0.84, "optB88-vdW": 0.83, "HSE06-D3(BJ)": 0.87, "ωB97M-V": 0.91, "spread": "0.09 eV (11%)"}, "top_eV": {"r²SCAN+rVV10": 0.32, "rev-vdW-DF2": 0.4, "optB88-vdW": 0.13, "HSE06-D3(BJ)": 0.14, "ωB97M-V": 0.32, "spread": "0.27 eV (84%)"}, "reaction_energy_with_the_by_product_in_the_gas_eV": {"r²SCAN+rVV10": 0.24, "rev-vdW-DF2": 0.28, "optB88-vdW": 0.08, "HSE06-D3(BJ)": 0.03, "ωB97M-V": 0.05, "spread": "0.25 eV (104%)"}, "desorption_barrier_of_the_by_product_eV": {"r²SCAN+rVV10": 0.35, "rev-vdW-DF2": 0.3, "optB88-vdW": 0.38, "HSE06-D3(BJ)": 0.36, "ωB97M-V": 0.3, "spread": "0.08 eV (23%)"}, "vibrations": "calculated and from the clean face and estimated", "log10_prefactor_per_second_at_400_C": 12.8}, "log10_rate_of_the_fastest_reaction_per_site_per_second": {"r²SCAN+rVV10": [-2.9, -2.3, -1.9], "rev-vdW-DF2": [-3.7, -2.9, -2.4], "optB88-vdW": [-1.1, -0.9, -0.8], "HSE06-D3(BJ)": [-1.2, -1.0, -0.9], "ωB97M-V": [-3.0, -2.4, -2.0], "spread": [2.6, 2.0, 1.6]}, "other_reactions": [{"equation": "O–[C₃H₉Si]* + TiBr₄ → O–TiBr₃* + [C₃H₉Si]Br, where the inhibitor's group is in square brackets", "r²SCAN+rVV10": {"top_eV": 1.45, "reaction_energy_with_the_by_product_in_the_gas_eV": 0.12}}]}}, "comparison": {"about": "These are calculated steps on ideal slabs, and no forecast of whether or where a film grows, even where the methods agree. A rule that we built on such steps called 22 of 50 published cases of selective deposition rightly (44%), where always saying “no selectivity” gets 25. What follows comes from the same states as the rates above. The precursor's uptake is how often an empty site gains it for at least a second. Where the bound molecule stays that long, every collision is assumed to count, less any that a calculated saddle before that state turns back. Otherwise it's the collisions times the chance of its likeliest reaction that leaves its central atom there. It has a range where a product can fall back or carry that atom off, or where the whole molecule, if it ignored its neighbours, would fill most sites but leaves within a second, as the further step that uses that state up takes a second or no time. Where r²SCAN+rVV10 has a by-product leave within that second, its calculated exit is the further step, and gives no range. By our own criterion the inhibitor stays where a lone molecule takes the layer's form within 100 s at 100 Pa, and then can't return to the gas within a second. A form that loses an H to a metal, or an acidic one to a bare metallic nitride's N or a metal's adsorbed O (whose hop to the metal is assumed), stays instead unless it's over 0.2 eV uphill in free energy, with that H adsorbed or gone as H₂ at 0.1 Pa, and always where we lack the H's energy. The layer is then taken to be complete, unless heat removes one of its molecules, or takes one over the top of a scission on a metal (other than a β hydrogen's), within a second, which may only thin it, and the precursor then has no rate. Nor has it where a form that wouldn't last crosses such a top, or loses one of two fragments other than H, sooner than it returns to the gas. Otherwise, where no form stays the surface is taken to be clean, though a few molecules may still break there, and where only another form does, whose layer wasn't calculated, the precursor has no rate. A layer is full by our own cut-off on what a further molecule gains, and a missing molecule's site is as it was before the inhibitor came. Further bonds, cross-links and reactions of a molecule's leftover ligands are left out, and only a few sorts of loss were searched. A form that has given off a by-product is assumed not to return, though on a hydroxylated oxide it might, by taking a neighbouring OH's proton.", "the_inhibitor's_fate": {"H-terminated Si": {"r²SCAN+rVV10": ["reacts too slowly to stay", "reacts too slowly to stay", "reacts too slowly to stay"], "rev-vdW-DF2": ["reacts too slowly to stay", "reacts too slowly to stay", "reacts too slowly to stay"], "optB88-vdW": ["reacts too slowly to stay", "reacts too slowly to stay", "reacts too slowly to stay"], "HSE06-D3(BJ)": ["reacts too slowly to stay", "reacts too slowly to stay", "reacts too slowly to stay"], "ωB97M-V": ["reacts too slowly to stay", "reacts too slowly to stay", "reacts too slowly to stay"]}, "SiO₂": {"r²SCAN+rVV10": ["stays", "is thinned by heat", "is thinned by heat"], "rev-vdW-DF2": ["stays", "is thinned by heat", "is thinned by heat"], "optB88-vdW": ["stays", "is thinned by heat", "is thinned by heat"], "HSE06-D3(BJ)": ["stays", "is thinned by heat", "is thinned by heat"], "ωB97M-V": ["stays", "is thinned by heat", "is thinned by heat"]}}, "log10_of_the_precursor's_uptake_on_H-terminated Si_over_that_on_SiO₂": {"without the inhibitor": {"r²SCAN+rVV10": ["-14.5 to -9.1", "-11.2 to -7.0", "-9.1 to -5.6"], "rev-vdW-DF2": ["-12.8 to -7.6", "-9.9 to -5.8", "-8.0 to -4.7"], "optB88-vdW": ["-13.3 to -7.9", "-10.2 to -6.1", "-8.3 to -4.9"], "HSE06-D3(BJ)": ["-11.3 to -6.3", "-8.7 to -4.8", "-7.0 to -3.9"], "spread": [3.2, 2.5, 2.1]}}, "at_400_C": {"the inhibitor": "By r²SCAN+rVV10, on H-terminated Si the inhibitor reacts too slowly to stay, and on SiO₂ it is thinned by heat. On SiO₂ the inhibitor's own barrier is rough, as its top is no saddle. On SiO₂ heat removes a better-held molecule of the layer in very roughly 10^-2 s (C₃H₉OSi* + H* → C₃H₁₀OSi, +2.2 eV), but that uses up the acidic H, and so only thins it. What that leaves can differ from the calculated gap.", "without the inhibitor": "By r²SCAN+rVV10, on H-terminated Si the precursor is taken up by reacting (Si–H* + TiBr₄ → Si–TiBr₃* + HBr), at under 10^-10 s⁻¹, or at about 10^-6 s⁻¹ if the product of another path (Si–H* + TiBr₄ → Si–Br* + TiHBr₃), which can fall back or desorb, is used up at once. On H-terminated Si every H is taken to stay, but some may leave as H₂ at this temperature, and the uptake at the freed atoms, which is left out, could be far faster and so overturn any lead of the other face's. On SiO₂ the precursor is taken up by reacting (O–H* + TiBr₄ → O–TiBr₃* + HBr), at about 10^1 s⁻¹. On SiO₂ part of that reaction's way has no calculated top, so the rate may be too high. On SiO₂ that reaction may have an easier way than the one that is given, so the rate may be too low. Its calculated uptake is at least tenfold faster on SiO₂ by all 4 methods."}}}